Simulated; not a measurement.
{"formula": "YTa2Si2", "space_group": "I4/mmm", "property": "optical response and colour of a metal", "method": {"name": "r²SCAN", "program": "dft", "known_error": "In our tests on 21 metals, its reflectance near 633 nm missed the measured one by 4 percentage points in the median, but by 19 to 28 in copper, TiN and AuAl₂, and in an earlier test by 38 in VN."}, "notes": ["The spectrum is that of independent particles, without local fields or spin–orbit coupling. The free electrons' damping isn't calculated, but taken as 0.1 eV. The transitions between bands are smeared by 0.1 eV, and their lifetimes, which would smooth peaks and dips, are left out.", "A reflectance is a flat surface's at normal incidence, and the colour is that of its mirror reflection in daylight. They and ε are means over polarisations. The film is free-standing and has that mean ε, and the sunlight is AM1.5G. The sphere is far smaller than the wavelength, and a value for a range is a mean over photon energy.", "The lowest plasmon is taken as the first energy at which ε₁ rises through zero with an ε₂ under 2, or under 5 if that zero is sharp. The strongest peak of energy loss can lie far higher. Over 8 eV ε₁ often grazes zero, so the plasmon can be many eV wide, and another zero could have counted. Its energy hasn't been tested against measurement."], "structure": {"cell": {"a": 4.012, "c": 11.608}, "sites": [["Y", "2a", 0, 0, 0], ["Ta", "4d", 0, 0.5, 0.25], ["Si", "4e", 0, 0, 0.3974]], "relaxed_in": "r²SCAN", "starting_structure": "a calculated one from the Open Quantum Materials Database"}, "values": {"unscreened_plasma_energy_of_free_electrons_eV": 4.14, "least_unscreened_plasma_energy_over_polarisations_eV": 2.68, "polarisation_of_plasmon_and_onset": "across c", "lowest_plasmon_eV": 18.37, "interband_onset_eV": null, "reflectance_percent": {"450 nm": 50, "550 nm": 51, "633 nm": 54, "650 nm": 54}, "permittivity_at_633_nm": {"ε1": 4.9, "ε2": 24}, "interband_ε2": {"0.5 eV": 26, "0.75 eV": 19, "1 eV": 16, "1.25 eV": 19, "1.5 eV": 22, "2 eV": 23, "3 eV": 16, "5 eV": 9.6}, "colour_CIELAB": {"L*": 77, "a*": 1, "b*": 2, "C*": 2}, "sunlight_absorbed_by_an_opaque_piece_percent": 47, "daylight_through_a_10_nm_film_percent": 22, "width_of_hyperbolic_range_eV": 0.0, "absorption_of_a_small_sphere_in_water_um2_per_um3": {"400 to 700 nm": 12, "700 to 1350 nm": 5.0}, "mean_interband_ε2_from_800_to_2500_nm": 20}, "ground_state": {"method": "r²SCAN", "program": "dft", "energy_above_hull_meV_per_atom": 56, "magnetic_order": "none"}, "notes_on_the_results": {"notes": ["The free electrons' plasma energy is 4.14 eV (4.7 across c and 2.7 along c). The plasmon is given for light polarised across c, where the crystal conducts best. That polarisation's ε₁ first rises through zero at 0.98 eV, but with an ε₂ of 16 that is too damped to count as a plasmon. The lowest zero that is sharp, or has little loss, is the plasmon at 18.37 eV.", "Up to 8 eV, the mean ε₂ of the transitions between bands has local peaks of 25 at 1.8 eV and 9.1 at 7.4 eV. For light polarised across c, the ε₂ of the transitions between bands is already over 1 at 0.3 eV, the lowest energy that is looked at, so no onset is given. A clear window, in which it stays under 1 just above the plasmon, is looked for only where the plasmon lies under 5 eV.", "At 633 nm, depending on the polarisation, it reflects 53% across c and 56% along c, a contrast of 3 points.", "The absorption of a small sphere of it in water has no strong, clear peak between 0.5 and 5 eV, but rises to 45 μm² per μm³ by 5 eV. The sphere's plasmon needs ε₁ near −3.5 and a small ε₂.", "From 6.29 eV to 7.43 eV, ε₁ is negative for one polarisation and positive for another, and that is the widest of several such stretches. But to count as hyperbolic it has to be larger in size than ε₂ in both, and no such range is 0.05 eV wide. Within that stretch it comes nearest at 7.03 eV, where ε is −2.2 + 7.5i across c and 3.0 + 10i along c."]}, "run_times": {"this_property": ["r²SCAN single point with independent-particle optics (5 atoms, 800 k-points, 400-point k-mesh for the optics, 66 bands, k·p interpolation between the k-points): 32 s on 4 vCPUs (AMD EPYC)."]}}